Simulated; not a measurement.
{"formula": "CaNiIn4", "space_group": "Cmcm", "property": "surface energy and work function", "of": {"face": "(1 1 2)", "termination": "In, with Ni at 0.16 Å beneath it as cut"}, "method": {"name": "r²SCAN on a slab", "program": "dft", "known_error": "In our r²SCAN tests, work functions were 0.2 eV too low on average and up to 0.7 (37 faces of 16 crystals), and five elements' mean surface energies within 21% of measurement; compounds' are untested."}, "notes": ["The slab has no spin, so any moment that Ni would take up at the face is left out.", "The surface stress is rough: in our test on one face of a metal, it went from 0.8 to 1.9 N/m with the mesh and the thickness.", "The cut breaks 14.5 Ca–In (3.28 to 3.76 Å), 14.5 In–In (2.95 to 3.66 Å), 6.2 Ni–In (2.61 to 2.73 Å) and 2.1 Ca–Ni (3.32 Å) bonds per nm², for the two new faces together.", "The slab is bare and stoichiometric. A learned potential (PET-OMat) chose its cut and starting positions, from which r²SCAN relaxed it. A reconstruction may have been missed, and no other thickness was tried."], "values": {"surface_energy_J_per_m2": 0.77, "work_function_eV": 3.92, "tensile_surface_stress_averaged_over_directions_N_per_m": 1.0, "outer_atoms_move_out_from_slab_middle_A": {"In": -0.01}}, "structure": {"cell": {"a": 4.402, "b": 16.668, "c": 7.317}, "sites": [["Ca", "4c", 0, 0.3755, 0.25], ["Ni", "4c", 0, 0.7264, 0.25], ["In", "4a", 0, 0, 0], ["In", "4c", 0, 0.5728, 0.25], ["In", "8f", 0, 0.188, 0.0484]], "relaxed_in": "r²SCAN", "starting_structure": "a measured one from the Crystallography Open Database", "slab": {"atoms": 48, "thickness_A": 11.1, "surface_cell": {"a": 8.62, "b": 11.45, "gamma": 101.3}}}, "ground_state": {"method": "r²SCAN", "program": "dft", "energy_above_hull_meV_per_atom": 14, "magnetic_order": "none"}, "run_times": {"this_property": ["The learned potential PET-OMat, first guess at the structure, which DFT may not use (12 atoms): 8 s on 4 vCPUs (AMD EPYC).", "The learned potential PET-OMat, screening and relaxations of candidate slabs, 3 runs (at most 112 atoms): from 36 s (1 face) to 5.1 min (14 faces) on 16 vCPUs (AMD EPYC), summing to 6.5 min.", "r²SCAN relaxation in a fixed cell (48 atoms, 20 k-points, cell with vacuum, 5 steps): 7 s on one H100 GPU.", "r²SCAN relaxation in a fixed cell, 3 runs (cell with vacuum): from 47 s (60 atoms, 15 k-points, 4 steps) to 58 s (48 atoms, 25 k-points, 6 steps) on 16 vCPUs, summing to 2.7 min.", "r²SCAN single point (48 atoms, 35 k-points, cell with vacuum): 5 s on one H100 GPU.", "r²SCAN single point, 5 runs: from 2.0 min (12 atoms, 960 k-points) to 4.6 min (24 atoms, 448 k-points) on 4 vCPUs (Intel Xeon), summing to 16 min.", "r²SCAN single point, 2 runs: 56 s (12 atoms, 832 k-points) and 91 s (24 atoms, 104 k-points, cell with vacuum) on 16 vCPUs (Intel Xeon).", "Together these used 4.2 vCPU-hours and 12 s of an H100.", "These runs were for 4 cuts of its faces together."]}}